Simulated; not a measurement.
{"formula": "SbAsO3", "space_group": "P2_1/c", "property": "orbital make-up of the electronic states", "method": {"name": "r²SCAN+rVV10, with Löwdin's projections of the states", "program": "our DFT code", "known_error": "In our tests on 61 crystals, our DFT code and VASP agreed within 0.05 eV on a centre and 1 point on a share nine times in ten, but another choice of orbitals often changes a share by 10 to 60% of itself, and typically moves a centre by 0.1 eV, or by 0.3 for an early metal's d and 0.7 for a metal's p."}, "notes": ["Our DFT code projects the states on free atoms' orbitals, made orthogonal by Löwdin's method, and our own script averages over energy, so counts and shares are approximate.", "A shell's centre is the mean energy of the middle 80% of its filled states, over all its element's atoms, and its marks are the means around their 10% and 90% points. Its count includes its share of the bonds, so a formally empty shell has one too.", "What a shell has below the lowest energy that is counted, as in the 2s bands of N, O and F, is left out, so its count can be short.", "Energies are from the valence-band top, and states are counted down to −12 eV, or −17 for Sb 5s and As 4s. A shell may have gaps between its marks, so its centre is a mean and needn't be a level. Weight in a distant band can pull a mark far out, and the centre too.", "The shares of the highest filled and the lowest empty state are means over any states that are degenerate with them. Those within 0.3 eV can differ, since a flatter band nearby can outweigh that state.", "The rest of the states lies in shells that aren't named, such as most elements' outer s, or in no orbital, as between the atoms.", "These states are calculated without spin–orbit coupling, which would split Sb 5p.", "The remaining notes are on the crystal's structure and ground state.", "The gap in r²SCAN+rVV10 is typically 20 to 30% too narrow, by our tests."], "structure": {"cell": {"a": 4.553, "b": 13, "c": 6.735, "beta": 127.26}, "sites": [["Sb", "4e", 0.1846, 0.1444, 0.1772], ["As", "4e", 0.2801, 0.094, 0.7442], ["O", "4e", 0.0162, 0.5935, 0.6658], ["O", "4e", 0.1369, 0.2102, 0.5687], ["O", "4e", 0.3452, 0.6396, 0.4526]], "relaxed_in": "r²SCAN+rVV10", "starting_structure": "a measured one from the Crystallography Open Database"}, "values": {"filled_shells": {"Sb 5s": {"electrons_per_atom": 1.6, "centre_eV": -5.73, "lower_mark_eV": -10.1, "upper_mark_eV": -0.5}, "Sb 5p": {"electrons_per_atom": 1.5, "centre_eV": -3.31, "lower_mark_eV": -6.1, "upper_mark_eV": -0.4}, "As 4s": {"electrons_per_atom": 1.3, "centre_eV": -6.84, "lower_mark_eV": -10.3, "upper_mark_eV": -0.4}, "As 4p": {"electrons_per_atom": 1.7, "centre_eV": -3.68, "lower_mark_eV": -6.4, "upper_mark_eV": -0.5}, "O 2p": {"electrons_per_atom": 5.0, "centre_eV": -3.13, "lower_mark_eV": -7.3, "upper_mark_eV": -0.9}}, "shares_within_0.3_eV_of_the_valence_band_top_percent": {"O 2p": 49, "As 4p": 15, "As 4s": 15, "Sb 5p": 11, "Sb 5s": 8, "the rest": 2}, "shares_within_0.3_eV_of_the_conduction_band_bottom_percent": {"Sb 5p": 45, "As 4p": 22, "O 2p": 13, "As 4s": 1, "Sb 5s": 1, "the rest": 18}, "shares_of_the_highest_filled_state_percent": {"O 2p": 49, "As 4s": 20, "As 4p": 14, "Sb 5p": 11, "Sb 5s": 5, "the rest": 2}, "shares_of_the_lowest_empty_state_percent": {"Sb 5p": 47, "As 4p": 20, "O 2p": 11, "As 4s": 2, "Sb 5s": 1, "the rest": 19}}, "ground_state": {"method": "r²SCAN+rVV10", "program": "our DFT code", "energy_above_hull_meV_per_atom": 0, "magnetic_order": "none"}, "run_times": {"this_property": ["Our DFT code, r²SCAN+rVV10 single point with density of states (20 atoms, 90 k-points, 660-point k-mesh for the density of states): 50 s on 16 vCPUs (AMD EPYC)."]}}